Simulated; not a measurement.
{"formula": "Al2O3", "space_group": "P2/c", "property": "relaxed structure and formation energy", "method": {"name": "r²SCAN", "program": "dft", "known_error": "On oxides and halides in our tests, it missed measured formation enthalpies by 0.07 eV per atom and volumes by 1% on average. Its competing phases and elements may have used any of our builds. Put on one zero, their energies agreed within 0.13 meV per atom in nine of ten, but about one magnetic run in fifty ended in another state."}, "notes": ["A learned potential took the relaxation's first steps, and DFT finished it. No distortion of lower symmetry was looked for, except any that an order of spins or orbitals brings, so the crystal may be unstable against one.", "The hull is built from a list of measured and predicted phases of these elements, in the same method. Most of those were relaxed by a learned potential and then loosely by DFT, which in a few left the potential's cell as it was.", "A label such as Al1 counts that element's sites, in the structure's order.", "The formation energy is relative to fcc Al and O₂ molecules.", "The gap in r²SCAN is typically 20 to 30% too narrow, by our tests."], "caution": "Some of these results are doubtful; see the notes after them.", "structure": {"cell": {"a": 5.603, "b": 5.603, "c": 24.011, "beta": 102.69}, "sites": [["Al", "2a", 0, 0, 0], ["Al", "2e", 0, 0.2343, 0.25], ["Al", "4g", 0.1242, 0.2421, 0.125], ["Al", "4g", 0.1703, 0.2733, 0.9201], ["Al", "4g", 0.1921, 0.2646, 0.7088], ["Al", "4g", 0.3213, 0.274, 0.579], ["Al", "4g", 0.3486, 0.0104, 0.8299], ["Al", "4g", 0.3484, 0.4821, 0.329], ["Al", "4g", 0.463, 0.2309, 0.4587], ["O", "4g", 0.078, 0.0265, 0.5819], ["O", "4g", 0.084, 0.4866, 0.588], ["O", "4g", 0.1036, 0.2359, 0.3319], ["O", "4g", 0.1154, 0.2633, 0.8374], ["O", "4g", 0.2325, 0.4813, 0.2522], ["O", "4g", 0.2329, 0.0108, 0.7524], ["O", "4g", 0.2426, 0.231, 0.9976], ["O", "4g", 0.2491, 0.2302, 0.5021], ["O", "4g", 0.4164, 0.0331, 0.9126], ["O", "4g", 0.419, 0.4976, 0.9152], ["O", "4g", 0.4226, 0.2634, 0.6652], ["O", "4g", 0.4305, 0.2363, 0.1619]], "relaxed_in": "r²SCAN", "before_relaxation": {"source": "a calculated one from the Alexandria database", "space_group": "P2/c", "cell": {"a": 5.657, "b": 5.657, "c": 24.249, "beta": 102.66}, "sites": [["Al", "2a", 0, 0, 0], ["Al", "2e", 0, 0.2338, 0.25], ["Al", "4g", 0.1243, 0.2421, 0.125], ["Al", "4g", 0.1706, 0.2739, 0.9201], ["Al", "4g", 0.1909, 0.2649, 0.7089], ["Al", "4g", 0.3211, 0.2745, 0.5789], ["Al", "4g", 0.3492, 0.0107, 0.8299], ["Al", "4g", 0.3489, 0.4819, 0.3289], ["Al", "4g", 0.4635, 0.2297, 0.4589], ["O", "4g", 0.0778, 0.0264, 0.5818], ["O", "4g", 0.084, 0.4864, 0.5882], ["O", "4g", 0.1035, 0.2357, 0.3318], ["O", "4g", 0.116, 0.2636, 0.8375], ["O", "4g", 0.2324, 0.4809, 0.2522], ["O", "4g", 0.2328, 0.0111, 0.7525], ["O", "4g", 0.2424, 0.2309, 0.9975], ["O", "4g", 0.2492, 0.23, 0.5021], ["O", "4g", 0.4166, 0.0336, 0.9125], ["O", "4g", 0.4194, 0.4982, 0.9154], ["O", "4g", 0.4222, 0.2636, 0.6654], ["O", "4g", 0.4305, 0.2362, 0.1618]]}}, "values": {"formation_energy_eV_per_atom": -3.265, "energy_above_hull_meV_per_atom": 44, "cohesive_energy_eV_per_atom": 6.41, "band_gap_eV": 5.26, "density_g_per_cm3": 3.68, "volume_Å3_per_atom": 9.19, "magnetic_order": "none", "dimensions_of_bonding": 3, "is_polar": false, "nearest_neighbours_Å": {"Al–O": 1.75}, "neighbours": {"Al1, Al2, Al4, Al6, Al7 and Al8": "6 O at 1.82 to 2.02 Å [AlO₆ octahedron, uneven bonds, angles 81 to 102°]", "Al3, Al5 and Al9": "4 O at 1.75 to 1.83 Å [AlO₄ tetrahedron, angles 106 to 116°]", "O1, O3, O4, O9, O10 and O11": "4 Al at 1.81 to 2.02 Å", "O2, O5, O6, O7, O8 and O12": "3 Al at 1.75 to 1.89 Å"}, "shortest_distances_of_other_pairs_Å": {"Al–Al": 2.76}, "lowest_mixture_of_other_formulas": [{"formula": "Al5O8", "space_group": "P6_3mc", "share_of_atoms": 0.975, "formation_energy_eV_per_atom": -3.071, "structure_is_from": "the Materials Project"}, {"formula": "Al", "share_of_atoms": 0.025}], "energy_above_that_mixture_meV_per_atom": -270}, "measured": ["Measured on Al2O3 (α (sapphire), R-3c): band gap 8.8 eV.", "Measured on Al2O3 (phase not stated): band gap 8.8 eV.", "Measured on Al2O3 (α, R-3c): band gap 8.7 eV (single crystal).", "Measured on Al2O3 (rhombohedral, R-3c): cohesive energy 6.38 eV per atom (atomization enthalpy at 298 K, thermochemical cycle).", "Measured on Al2O3 (phase not stated): cohesive energy 6.389 eV per atom (atomization enthalpy at 298 K, thermochemical cycle).", "Measured on Al2O3 (phase not stated): cohesive energy 3076 kJ/mol (298.15 K, enthalpy of atomisation at 298 K).", "Measured on Al2O3 (α (corundum), R-3c): density 3.96 g/cm³ (ceramic, 99.9% pure).", "Measured on Al2O3 (hexagonal, R-3c): density 3970 kg/m³, or 3.97 g/cm³.", "Measured on Al2O3 (corundum, R-3c): density 3.98 g/cm³.", "Measured on Al2O3 (rhombohedral, R-3c): formation enthalpy -1675.7 kJ/mol (298 K).", "Measured on Al2O3 (rhombohedral, R-3c): formation enthalpy -3.4735 eV/atom (298 K).", "Measured on Al2O3 (phase not stated): formation enthalpy -1676 kJ/mol (298.15 K).", "Measured on Al2O3 (R-3c): volume 8.49 Å³/atom (298 K, diffraction).", "Measured on Al2O3 (R-3c): volume 8.47 Å³/atom (diffraction).", "Measured on Al2O3 (R-3c): volume 8.50 Å³/atom (diffraction)."], "notes_on_the_results": {"notes": ["Through its 4 to 6 O, each Al shares edges with 0 to 5 Al, and corners with 6 to 10 Al (Al–O–Al 119 to 129°).", "The crystal lies 44 meV per atom above another structure of this formula, a measured one (COD 2300448) in space group R-3c. That structure has a formation energy of −3.308 eV per atom and 8.5 Å³ per atom, and is listed with 10 atoms in its primitive cell. On its own mesh of k-points, that structure's gap is 7.1 eV in r²SCAN.", "No moments survive from a start with parallel spins.", "Whether the band gap is direct is left open, since the calculated cell is nearly 6 copies of a smaller one, whose bands it folds together."]}, "run_times": {"relaxation_and_ground_state": ["The learned potential PET-MAD, first guess at the structure, which DFT may not use (80 atoms): 20 s on 4 vCPUs (AMD EPYC).", "r²SCAN single point, 2 runs (80 atoms): 29 s (50 k-points) and 33 s (18 k-points, spin-polarised) on 16 vCPUs (Intel Xeon).", "r²SCAN relaxation (80 atoms, 18 k-points, 4 steps): 27 s on 16 vCPUs (Intel Xeon).", "r²SCAN single point with band energies, 3 runs (80 atoms, 18 k-points): from 14 s (bands at 11 k-points) to 36 s (bands at 45 k-points) on 16 vCPUs (Intel Xeon), summing to 85 s.", "Together these used 48 vCPU-minutes."]}}